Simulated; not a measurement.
{"formula": "SrIrP", "space_group": "P2_13", "property": "surface energy and work function", "of": {"face": "(1 1 0)", "termination": "half a plane of Sr, with SrIrP at 1.16 Å beneath it as cut"}, "method": {"name": "r²SCAN on a slab", "program": "dft", "known_error": "In our r²SCAN tests, work functions were 0.2 eV too low on average and up to 0.7 (37 faces of 16 crystals), and five elements' mean surface energies within 21% of measurement; compounds' are untested."}, "notes": ["The surface stress is rough: in our test on one face of a metal, it went from 0.8 to 1.9 N/m with the mesh and the thickness.", "The cut leaves half of one plane on each side, and a face that ends in a whole plane can have very different values.", "The cut breaks 14.1 Sr–P (3.09 to 3.25 Å) and 3.5 Ir–P (2.28 Å) bonds per nm², for the two new faces together.", "The slab is bare and stoichiometric. A learned potential (PET-OMat) chose its cut and starting positions, from which r²SCAN relaxed it. A reconstruction may have been missed, and no other thickness was tried.", "The values leave out spin–orbit coupling."], "values": {"surface_energy_J_per_m2": 1.19, "work_function_eV": 2.19, "tensile_surface_stress_averaged_over_directions_N_per_m": 0.4, "outer_atoms_move_out_from_slab_middle_A": {"Sr": -0.23}}, "structure": {"cell": {"a": 6.341}, "sites": [["Sr", "4a", 0.1211, 0.1211, 0.1211], ["Ir", "4a", 0.4082, 0.4082, 0.4082], ["P", "4a", 0.84, 0.84, 0.84]], "relaxed_in": "r²SCAN", "starting_structure": "a calculated one from the Materials Project", "slab": {"atoms": 36, "thickness_A": 13.5, "surface_cell": {"a": 6.34, "b": 8.97, "gamma": 90.0}}}, "ground_state": {"method": "r²SCAN", "program": "dft", "energy_above_hull_meV_per_atom": 0, "magnetic_order": "none"}, "notes_on_the_results": {"notes": ["Another cut of this face gives 1.22 J/m², as the mean of its two sides.", "Another cut of this face gives 1.19 J/m²."]}, "run_times": {"this_property": ["The learned potential PET-OMat, first guess at the structure, which DFT may not use (12 atoms): 11 s on 4 vCPUs (Intel Xeon).", "The learned potential PET-OMat, screening and relaxations of candidate slabs, 3 runs (at most 112 atoms): from 36 s (1 face) to 2.4 min (9 faces) on 16 vCPUs, summing to 4.5 min.", "r²SCAN relaxation in a fixed cell, 7 runs (cell with vacuum): from 44 s (36 atoms, 25 k-points, 4 steps) to 4.8 min (72 atoms, 15 k-points, 6 steps) on 16 vCPUs (AMD EPYC), summing to 13 min.", "r²SCAN single point, 11 runs: from 24 s (12 atoms, 891 k-points) to 4.3 min (72 atoms, 28 k-points, cell with vacuum) on 16 vCPUs (AMD EPYC), summing to 18 min.", "Together these used 9.6 vCPU-hours.", "These runs were for 7 cuts of its faces together."]}}